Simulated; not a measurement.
{"formula": "Y6Al2Sb", "space_group": "Immm", "property": "electric field gradients and quadrupole couplings", "method": {"name": "r²SCAN", "program": "dft", "known_error": "In our tests on 74 crystals, none a known magnet or with a U, 83 quadrupole couplings lay typically 10% from the measured ones, but small ones can be far off, and in four salts with nearly degenerate d orbitals Fe's Mössbauer splittings were mostly 1.6 to 3 times too large."}, "notes": ["The gradients are for atoms at rest. Vzz is the tensor's principal value of largest size. A coupling is the size of eQVzz/h, for the isotope's tabulated quadrupole moment Q (Stone, IAEA, INDC(NDS)-0833, 2021). A site's number counts its element's sites in the structure's order.", "Spin–orbit coupling is left out, which can move the gradients at and beside Sb. In our tests it moved some heavy elements' by next to nothing, and Bi's in Bi₂Se₃ by over half.", "The gradients are those of the magnetic state, whose order, uneven filling of the orbitals or slight distortion can give a site a gradient or an asymmetry that the structure's symmetry forbids. Where it makes a site's atoms differ, the largest is given. An NQR line leaves out the hyperfine field of that order, which would split it."], "caution": "Some of these results are doubtful; see the notes after them.", "values": {"sites": {"Y1": {"Vzz_1e21_V_per_m2": -2.64, "asymmetry": 0.58}, "Y2": {"Vzz_1e21_V_per_m2": 2.64, "asymmetry": 0.51}, "Y3": {"Vzz_1e21_V_per_m2": -8.45, "asymmetry": 0.99}, "Al1": {"Vzz_1e21_V_per_m2": 2.95, "asymmetry": 0.18, "isotope": "27Al", "quadrupole_coupling_size_MHz": 10.4, "highest_NQR_line_MHz": 3.11}, "Al2": {"Vzz_1e21_V_per_m2": 0.44, "asymmetry": 0.99, "isotope": "27Al", "quadrupole_coupling_size_MHz": 1.57, "highest_NQR_line_MHz": 0.416}, "Sb1": {"Vzz_1e21_V_per_m2": 4.25, "asymmetry": 0.22, "Vzz_axis": "along a (towards a neighbouring Al)", "isotope": "121Sb", "quadrupole_coupling_size_MHz": 55.8, "highest_NQR_line_MHz": 16.6}, "Sb2": {"Vzz_1e21_V_per_m2": -3.96, "asymmetry": 0.28, "Vzz_axis": "along c", "isotope": "121Sb", "quadrupole_coupling_size_MHz": 51.9, "highest_NQR_line_MHz": 15.4}}}, "structure": {"cell": {"a": 9.545, "b": 9.733, "c": 10.943}, "sites": [["Y", "8l", 0, 0.2015, 0.1764], ["Y", "8m", 0.3038, 0, 0.2407], ["Y", "8n", 0.3123, 0.281, 0], ["Al", "4e", 0.1438, 0, 0], ["Al", "4i", 0, 0, 0.3811], ["Sb", "2b", 0, 0.5, 0.5], ["Sb", "2d", 0.5, 0, 0.5]], "relaxed_in": "r²SCAN", "starting_structure": "a calculated one from the Alexandria database"}, "ground_state": {"method": "r²SCAN", "program": "dft", "energy_above_hull_meV_per_atom": 85, "magnetic_order": "antiferromagnetic"}, "notes_on_the_results": {"notes": ["By Löwdin's projections, Sb1's p orbital along the axis of Vzz holds 1.17 electrons, and the two across it 1.29 each on average; Sb2's p orbital along the axis of Vzz holds 1.30 electrons, and the two across it 1.28 each on average. These counts move charge from anions to cations, so they compare only between sites with like neighbours, and to about 0.03 electron. In our tests an imbalance of under 0.2 electron followed the gradient poorly.", "At Y1, Y2, Y3, Al1 and Al2, a coarser mesh of k-points may change the gradient by up to a quarter, or by 0.04 × 10²¹ V/m² where it is small.", "Where the asymmetry is near 1, Vzz's sign and axis say little.", "The remaining notes are on the crystal's structure and ground state.", "DFT often gives a metal weak moments that the real one lacks, so this one's may not be real."]}, "run_times": {"this_property": ["r²SCAN single point with electric field gradients, 2 runs (36 atoms, spin-polarised): 66 s (54 k-points) and 4.2 min (96 k-points) on 16 vCPUs.", "r²SCAN single point (36 atoms, 96 k-points, spin-polarised): 2.1 min on 16 vCPUs (AMD EPYC).", "Together these used 2.0 vCPU-hours."]}}